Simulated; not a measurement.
{"series": "direct exchange between the top two layers, as the strain changes (dopant: As; crystal: Si; face: (001)-2×1; cover: none)", "what_changes": "the strain", "about": "These values are gathered from the members' own records, and the series may have further members that aren't given here. A pair of members is compared in the methods that have both. The methods disagree on it if two put it in opposite orders, each by more than any stated margin, and it's otherwise too close to tell if one is within that margin. Signs are counted likewise. A percentage is null where the mean size is within the margin. Agreement between methods doesn't show that they're right.", "quantities": [{"quantity": "the barrier from the lowest earlier minimum on the surface to the saddle, in eV", "methods_and_checks": ["Plane-wave PAW DFT on slabs in the DFT code, with no zero-point terms. A learned potential proposed the structures, r²SCAN+rVV10 converged them, and any other method is a single point on those. This sort of step hasn't been checked against measurements. Where 17 of our saddles' energies from the gas were set against experiments, mostly for small molecules on silicon and metals, r²SCAN+rVV10 was off by 0.38 eV on average (70% of their mean size), and too low in 16. On the same structures the error was 0.30 eV (55%) in rev-vdW-DF2, 0.28 eV (51%) in RPBE. RPBE has no dispersion term, so can put a state that dispersion binds, as it does a large adsorbed molecule, far too high. The methods' agreement is therefore also counted without it."], "members": [{"member": "strained by −3.0% in its plane", "note": "Its own record lists a doubt. In one of its states a bare dimer is flat, and the methods disagree on what that costs.", "r²SCAN+rVV10": 0.99, "HSE06-D3(BJ)": 1.34, "rev-vdW-DF2": 0.9, "RPBE": 0.87}, {"member": "strained by −1.5% in its plane", "note": "The program warned of one of its states in HSE06-D3(BJ).", "r²SCAN+rVV10": 1.07, "HSE06-D3(BJ)": 1.35, "rev-vdW-DF2": 0.89, "RPBE": 0.84}, {"member": "none", "note": "Its own record lists a doubt. In one of its states a bare dimer is flat, and the methods disagree on what that costs. The program warned of one of its states in HSE06-D3(BJ).", "r²SCAN+rVV10": 1.07, "HSE06-D3(BJ)": 1.3, "rev-vdW-DF2": 1.07, "RPBE": 1.02}, {"member": "strained by +1.5% in its plane", "note": "Its own record lists a doubt. In one of its states a bare dimer is flat, and the methods disagree on what that costs. The program warned of one of its states in HSE06-D3(BJ).", "r²SCAN+rVV10": 1.12, "HSE06-D3(BJ)": 1.23, "rev-vdW-DF2": 1.13, "RPBE": 1.17}, {"member": "strained by +3.0% in its plane", "note": "Its own record lists a doubt. In one of its states a bare dimer is flat, and the methods disagree on what that costs. The program warned of one of its states in HSE06-D3(BJ).", "r²SCAN+rVV10": 1.26, "HSE06-D3(BJ)": 1.44, "rev-vdW-DF2": 1.14, "RPBE": 1.16}], "agreement": {"margin": 0.03, "all methods but RPBE": {"on_each_member's_sign": {"agree": 5, "disagree": 0}, "on_each_pair's_order": {"agree": 3, "disagree": 5, "too_close_to_tell": 2}}, "all methods": {"on_each_member's_sign": {"agree": 5, "disagree": 0}, "on_each_pair's_order": {"agree": 3, "disagree": 5, "too_close_to_tell": 2}}, "HSE06-D3(BJ) against r²SCAN+rVV10": {"on_each_member's_sign": {"agree": 5, "disagree": 0}, "on_each_pair's_order": {"agree": 4, "disagree": 4, "too_close_to_tell": 2}, "mean_difference": 0.23, "mean_absolute_difference_as_percent_of_the_mean_size": 20.9, "mean_absolute_difference_in_changes_between_members_as_percent_of_their_mean_size": 98.3}, "rev-vdW-DF2 against r²SCAN+rVV10": {"on_each_member's_sign": {"agree": 5, "disagree": 0}, "on_each_pair's_order": {"agree": 7, "disagree": 0, "too_close_to_tell": 3}, "mean_difference": -0.076, "mean_absolute_difference_as_percent_of_the_mean_size": 7.3, "mean_absolute_difference_in_changes_between_members_as_percent_of_their_mean_size": 84.7}, "RPBE against r²SCAN+rVV10": {"on_each_member's_sign": {"agree": 5, "disagree": 0}, "on_each_pair's_order": {"agree": 7, "disagree": 0, "too_close_to_tell": 3}, "mean_difference": -0.09, "mean_absolute_difference_as_percent_of_the_mean_size": 10.0, "mean_absolute_difference_in_changes_between_members_as_percent_of_their_mean_size": 106.8}}}, {"quantity": "the largest rise on the whole way from the reactants to the products, any desorption included, in eV", "methods_and_checks": ["Plane-wave PAW DFT on slabs in the DFT code, with no zero-point terms. A learned potential proposed the structures, r²SCAN+rVV10 converged them, and any other method is a single point on those. This sort of step hasn't been checked against measurements. Where 17 of our saddles' energies from the gas were set against experiments, mostly for small molecules on silicon and metals, r²SCAN+rVV10 was off by 0.38 eV on average (70% of their mean size), and too low in 16. On the same structures the error was 0.30 eV (55%) in rev-vdW-DF2, 0.28 eV (51%) in RPBE. RPBE has no dispersion term, so can put a state that dispersion binds, as it does a large adsorbed molecule, far too high. The methods' agreement is therefore also counted without it."], "members": [{"member": "strained by −3.0% in its plane", "note": "Its own record lists a doubt. In one of its states a bare dimer is flat, and the methods disagree on what that costs.", "r²SCAN+rVV10": 0.99, "HSE06-D3(BJ)": 1.34, "rev-vdW-DF2": 0.9, "RPBE": 0.87}, {"member": "strained by −1.5% in its plane", "note": "The program warned of one of its states in HSE06-D3(BJ).", "r²SCAN+rVV10": 1.07, "HSE06-D3(BJ)": 1.35, "rev-vdW-DF2": 0.89, "RPBE": 0.84}, {"member": "none", "note": "Its own record lists a doubt. In one of its states a bare dimer is flat, and the methods disagree on what that costs. The program warned of one of its states in HSE06-D3(BJ).", "r²SCAN+rVV10": 1.07, "HSE06-D3(BJ)": 1.3, "rev-vdW-DF2": 1.07, "RPBE": 1.02}, {"member": "strained by +1.5% in its plane", "note": "Its own record lists a doubt. In one of its states a bare dimer is flat, and the methods disagree on what that costs. The program warned of one of its states in HSE06-D3(BJ).", "r²SCAN+rVV10": 1.12, "HSE06-D3(BJ)": 1.23, "rev-vdW-DF2": 1.13, "RPBE": 1.17}, {"member": "strained by +3.0% in its plane", "note": "Its own record lists a doubt. In one of its states a bare dimer is flat, and the methods disagree on what that costs. The program warned of one of its states in HSE06-D3(BJ).", "r²SCAN+rVV10": 1.26, "HSE06-D3(BJ)": 1.44, "rev-vdW-DF2": 1.14, "RPBE": 1.16}], "agreement": {"margin": 0.03, "all methods but RPBE": {"on_each_member's_sign": {"agree": 5, "disagree": 0}, "on_each_pair's_order": {"agree": 3, "disagree": 5, "too_close_to_tell": 2}}, "all methods": {"on_each_member's_sign": {"agree": 5, "disagree": 0}, "on_each_pair's_order": {"agree": 3, "disagree": 5, "too_close_to_tell": 2}}, "HSE06-D3(BJ) against r²SCAN+rVV10": {"on_each_member's_sign": {"agree": 5, "disagree": 0}, "on_each_pair's_order": {"agree": 4, "disagree": 4, "too_close_to_tell": 2}, "mean_difference": 0.23, "mean_absolute_difference_as_percent_of_the_mean_size": 20.9, "mean_absolute_difference_in_changes_between_members_as_percent_of_their_mean_size": 98.3}, "rev-vdW-DF2 against r²SCAN+rVV10": {"on_each_member's_sign": {"agree": 5, "disagree": 0}, "on_each_pair's_order": {"agree": 7, "disagree": 0, "too_close_to_tell": 3}, "mean_difference": -0.076, "mean_absolute_difference_as_percent_of_the_mean_size": 7.3, "mean_absolute_difference_in_changes_between_members_as_percent_of_their_mean_size": 84.7}, "RPBE against r²SCAN+rVV10": {"on_each_member's_sign": {"agree": 5, "disagree": 0}, "on_each_pair's_order": {"agree": 7, "disagree": 0, "too_close_to_tell": 3}, "mean_difference": -0.09, "mean_absolute_difference_as_percent_of_the_mean_size": 10.0, "mean_absolute_difference_in_changes_between_members_as_percent_of_their_mean_size": 106.8}}}, {"quantity": "the reaction energy, in eV", "methods_and_checks": ["Plane-wave PAW DFT on slabs in the DFT code, with no zero-point terms. A learned potential proposed the structures, r²SCAN+rVV10 converged them, and any other method is a single point on those. This sort of step hasn't been checked against measurements. Where 17 of our saddles' energies from the gas were set against experiments, mostly for small molecules on silicon and metals, r²SCAN+rVV10 was off by 0.38 eV on average (70% of their mean size), and too low in 16. On the same structures the error was 0.30 eV (55%) in rev-vdW-DF2, 0.28 eV (51%) in RPBE. RPBE has no dispersion term, so can put a state that dispersion binds, as it does a large adsorbed molecule, far too high. The methods' agreement is therefore also counted without it."], "members": [{"member": "strained by −3.0% in its plane", "note": "Its own record lists a doubt. In one of its states a bare dimer is flat, and the methods disagree on what that costs.", "r²SCAN+rVV10": -1.04, "HSE06-D3(BJ)": -0.97, "rev-vdW-DF2": -0.93, "RPBE": -0.95}, {"member": "strained by −1.5% in its plane", "r²SCAN+rVV10": -1.05, "HSE06-D3(BJ)": -0.98, "rev-vdW-DF2": -0.92, "RPBE": -0.95}, {"member": "none", "note": "Its own record lists a doubt. In one of its states a bare dimer is flat, and the methods disagree on what that costs. The program warned of one of its states in HSE06-D3(BJ).", "r²SCAN+rVV10": -1.0, "HSE06-D3(BJ)": -0.95, "rev-vdW-DF2": -0.83, "RPBE": -0.87}, {"member": "strained by +1.5% in its plane", "note": "Its own record lists a doubt. In one of its states a bare dimer is flat, and the methods disagree on what that costs. The program warned of one of its states in HSE06-D3(BJ).", "r²SCAN+rVV10": -0.92, "HSE06-D3(BJ)": -0.82, "rev-vdW-DF2": -0.66, "RPBE": -0.68}, {"member": "strained by +3.0% in its plane", "note": "Its own record lists a doubt. In one of its states a bare dimer is flat, and the methods disagree on what that costs. The program warned of one of its states in HSE06-D3(BJ) and rev-vdW-DF2.", "r²SCAN+rVV10": -0.9, "HSE06-D3(BJ)": -0.77, "rev-vdW-DF2": -0.51, "RPBE": -0.48}], "agreement": {"margin": 0.03, "all methods but RPBE": {"on_each_member's_sign": {"agree": 5, "disagree": 0}, "on_each_pair's_order": {"agree": 6, "disagree": 0, "too_close_to_tell": 4}}, "all methods": {"on_each_member's_sign": {"agree": 5, "disagree": 0}, "on_each_pair's_order": {"agree": 6, "disagree": 0, "too_close_to_tell": 4}}, "HSE06-D3(BJ) against r²SCAN+rVV10": {"on_each_member's_sign": {"agree": 5, "disagree": 0}, "on_each_pair's_order": {"agree": 6, "disagree": 0, "too_close_to_tell": 4}, "mean_difference": 0.084, "mean_absolute_difference_as_percent_of_the_mean_size": 8.6, "mean_absolute_difference_in_changes_between_members_as_percent_of_their_mean_size": 45.2}, "rev-vdW-DF2 against r²SCAN+rVV10": {"on_each_member's_sign": {"agree": 5, "disagree": 0}, "on_each_pair's_order": {"agree": 8, "disagree": 0, "too_close_to_tell": 2}, "mean_difference": 0.212, "mean_absolute_difference_as_percent_of_the_mean_size": 21.6, "mean_absolute_difference_in_changes_between_members_as_percent_of_their_mean_size": 164.3}, "RPBE against r²SCAN+rVV10": {"on_each_member's_sign": {"agree": 5, "disagree": 0}, "on_each_pair's_order": {"agree": 8, "disagree": 0, "too_close_to_tell": 2}, "mean_difference": 0.196, "mean_absolute_difference_as_percent_of_the_mean_size": 20.0, "mean_absolute_difference_in_changes_between_members_as_percent_of_their_mean_size": 190.5}}}]}